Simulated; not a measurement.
{"formula": "Sc2CoCu2", "space_group": "I4/mmm", "property": "magnetic moments under pressure", "method": {"name": "r²SCAN, from cells of slightly less and more volume with the shape and atoms relaxed, at 0 K", "program": "dft", "known_error": "In our tests of r²SCAN on three strongly magnetic metals, the net moment's fall with pressure was within 12% of the measured one in two of them, but three times too small in YFe₂, and in 29 crystals whose d ln m/d ln V was 1 or more, another meta-GGA found no magnetic order in half, and typically differed by a factor of two in the rest."}, "notes": ["The remaining notes are on the crystal's structure and ground state.", "r²SCAN can give a metal moments that are too large, or that the real one lacks, and can choose the wrong order."], "caution": "The crystal's structure or ground state is in some doubt; see the notes after the results.", "structure": {"cell": {"a": 3.199, "c": 14.799}, "sites": [["Sc", "4e", 0, 0, 0.3974], ["Co", "2a", 0, 0, 0], ["Cu", "4e", 0, 0, 0.21]], "relaxed_in": "r²SCAN", "starting_structure": "a guess, made by putting other elements into another crystal's structure, and relaxing or resizing it with learned potentials"}, "values": {"log_moment_slope_with_log_volume": 1.98, "hydrostatic_bulk_modulus_GPa": 107}, "ground_state": {"method": "r²SCAN", "program": "dft", "energy_above_hull_meV_per_atom": 0, "magnetic_order": "ferromagnetic", "kind_of_order_is_decided_in_this_method": false}, "notes_on_the_results": {"notes": ["With 2% less and more volume (steps of 0.02 in ln V), and the shape and atoms relaxed, in the same magnetic order, the pressure changes by +2.23 and −2.04 GPa, which is a bulk modulus of 107 GPa. Each 1% of volume changes a by 0.33% and c by 0.35%.", "The integral of the spin density's size, which is 0.45 μB per atom, changes by −3.99% when squeezed and by +3.92% when stretched, so d ln m/d ln V is 1.98. The net moment doesn't change.", "The remaining notes are on the crystal's structure and ground state.", "The magnetic order is undecided, since the lowest states are too close to rank with confidence."]}, "run_times": {"this_property": ["r²SCAN relaxation in a fixed cell, 7 runs (5 atoms, 1,152 k-points, spin-polarised): from 10 s (1 step) to 14 s (3 steps) on 16 vCPUs (AMD EPYC), summing to 81 s."]}}